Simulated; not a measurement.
{"formula": "Nd3Ni13B2", "space_group": "P6/mmm", "property": "sound speeds, the Debye temperature, and rough estimates of the thermal conductivity", "method": {"name": "Christoffel's equation for sound, starting from the crystal as relaxed in PBE", "program": "dft", "run_in": "PBE", "by_quantity": ["Debye temperature, longitudinal speed of sound, transverse speed of sound: PBE, from the elastic constants"], "in_general": "The elastic constants, from strained cells in the ground state's own method, give the speeds and the Debye temperature. Cahill's model gives the conductivity of a glass, and Slack's formula a rough one for the crystal, with no scattering calculated and the anharmonicity guessed from Poisson's ratio. In our test on 51 measured crystals, with r²SCAN's elastic constants, Slack's was typically off by a factor of 2.6, either way. The ground state's own program gives the stresses. Our own scripts fit the elastic constants to them, and apply the published formulas.", "caveats": ["Our PAW files hold the 4f electrons of Nd in the core, as those of a trivalent ion, so its 4f moments and levels are left out unless a method treats that shell by name."]}, "values": {"longitudinal_sound_speed_of_a_polycrystal_in_km/s": 5.33, "shear_sound_speed_of_a_polycrystal_in_km/s": 2.87, "Debye_mean_of_the_sound_speeds_in_km/s": 3.2, "highest_sound_speed_in_any_direction_in_km/s": 5.66, "lowest_sound_speed_in_any_direction_in_km/s": 2.79, "acoustic_impedance_of_a_polycrystal_in_MRayl": 44.8, "Debye_temperature_from_the_elastic_constants_in_K": 401, "least_lattice_thermal_conductivity_at_300_K_by_Cahill's_model_in_W/(m_K)": 0.97, "lattice_thermal_conductivity_at_300_K_by_Slack's_formula_in_W/(m_K)": null}, "structure": {"cell": {"a": 5.039, "c": 10.946}, "sites": [["Nd", "1a", 0, 0, 0], ["Nd", "2e", 0, 0, 0.3282], ["Ni", "3g", 0.5, 0, 0.5], ["Ni", "4h", "1/3", "2/3", 0.319], ["Ni", "6i", 0.5, 0, 0.1323], ["B", "2c", "1/3", "2/3", 0]], "relaxed_in": "PBE", "starting_structure": "a measured one from the Crystallography Open Database"}, "notes_on_the_results": {"notes": ["Sound, from the elastic constants by the DFT code's PBE: in a polycrystal 5.33 km/s lengthwise and 2.87 in shear, from a bulk modulus of 147 GPa, a shear modulus of 69.1 GPa and a density of 8.40 g/cm³. Its acoustic impedance is 44.8 MRayl.", "The three waves' speeds in km/s are 5.29, 2.82 and 2.79 along a; 5.66, 2.79 and 2.79 along c. Over all directions they range from 2.79 to 5.66.", "Debye temperature: 401 K, from a mean speed of 3.20 km/s, which is over the single crystal's directions and weights the slowest waves most.", "Cahill's model gives 0.97 W/(m K) at 300 K for the conductivity that its lattice would have as a glass, which is roughly the least that it could have.", "In PBE it is a metal, whose electrons carry and scatter heat, so Slack's estimate is left out."]}, "run_times": {"this_calculation": ["PBE relaxation in a fixed cell for the elastic constants, 3 runs (36 atoms, 507 k-points, spin-polarised): from 3.5 min (5 steps) to 4.5 min (4 steps) on 16 vCPUs, summing to 12 min.", "PBE relaxation in a fixed cell for the elastic constants, 2 runs (36 atoms, 507 k-points, spin-polarised, 6 steps): 13 to 17 min each on 32 vCPUs.", "Together these used 20 vCPU-hours."]}}